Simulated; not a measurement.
{"formula": "V6CoAs", "space_group": "Pm-3", "property": "plasma frequency and Fermi velocity", "method": {"name": "r²SCAN", "program": "The DFT code and BoltzTraP2 26.3.1", "known_error": "In our tests on 28 metals, its plasma frequencies missed the measured ones by 13% in the median and were mostly too high, most of all in the magnets Fe and FeSn, at 1.7 and 2.6 times the measured."}, "notes": ["BoltzTraP2 interpolated the bands from 295 irreducible k-points. The sums over the Fermi surface are at 300 K, without spin–orbit coupling. The plasma frequency is Drude's, unscreened. All electrons are taken to have one mean free path λ, which isn't calculated. Correlations that make electrons heavier are left out.", "These are the figures of the magnetic order that is given, and can change much with that order.", "The remaining notes are on the crystal's structure and ground state.", "r²SCAN puts the magnetic metals Cr, Fe and Co too low in energy beside many of their compounds, so one that has been made can seem unstable, most of all where that element is among its competing phases.", "r²SCAN can give a metal moments that are too large, or that the real one lacks, and can choose the wrong order."], "caution": "The crystal's structure or ground state is in some doubt; see the notes after the results.", "structure": {"cell": {"a": 4.677}, "sites": [["V", "6f", 0.2443, 0, 0.5], ["Co", "1a", 0, 0, 0], ["As", "1b", 0.5, 0.5, 0.5]], "relaxed_in": "r²SCAN", "starting_structure": "a calculated one from the Open Quantum Materials Database"}, "values": {"plasma_frequency_eV": 2.9, "rms_fermi_velocity_1e5_m_per_s": 1.91, "resistivity_times_mean_free_path_1e-16_ohm_m2": 12.8, "spin_polarisation_of_current_percent": -27}, "ground_state": {"method": "r²SCAN", "program": "dft", "energy_above_hull_meV_per_atom": 62, "magnetic_order": "ferromagnetic", "kind_of_order_is_decided_in_this_method": false}, "notes_on_the_results": {"notes": ["The mean plasma frequency is 1.75 eV for the majority spin and 2.31 eV for the minority spin, which add in squares. In these sums the two spins have 0.79 and 0.34 states per eV and atom, with root-mean-square velocities of 1.38 and 2.79 × 10⁵ m/s. With one relaxation time, the current's spin polarisation is 27%, in favour of the minority spin.", "The remaining notes are on the crystal's structure and ground state.", "The magnetic order is undecided, since the lowest states are too close to rank with confidence."]}, "run_times": {"this_property": ["r²SCAN single point with band energies (8 atoms, 864 k-points, bands at 48 k-points, spin-polarised): 26 s on 4 vCPUs (AMD EPYC).", "r²SCAN single point with band energies, 4 runs (8 atoms, 864 k-points, spin-polarised): from 11 s (bands at 121 k-points) to 23 s (bands at 320 k-points) on 16 vCPUs (AMD EPYC), summing to 66 s.", "BoltzTraP2, band interpolation and Boltzmann transport, 3 runs (8 atoms, 13 bands): from 7 s (48 irreducible k-points) to 8 s (295 irreducible k-points) on 4 vCPUs (AMD EPYC), summing to 22 s.", "Together these used 21 vCPU-minutes."]}}